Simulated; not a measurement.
{"formula": "HfTiAl6", "space_group": "P4/mmm", "property": "orbital make-up of the electronic states", "method": {"name": "r²SCAN, with Löwdin's projections of the states", "program": "our DFT code", "known_error": "In our tests on 61 crystals, our DFT code and VASP agreed within 0.05 eV on a centre and 1 point on a share nine times in ten, but another choice of orbitals often changes a share by 10 to 60% of itself, and typically moves a centre by 0.1 eV, or by 0.3 for an early metal's d and 0.7 for a metal's p."}, "notes": ["Our DFT code projects the states on free atoms' orbitals, made orthogonal by Löwdin's method, and our own script averages over energy, so counts and shares are approximate.", "A shell's centre is the mean energy of the middle 80% of its filled states, over all its element's atoms, and its marks are the means around their 10% and 90% points. Its count includes its share of the bonds, so a formally empty shell has one too.", "Energies are from the Fermi level, and states are counted down to −17 eV. A shell may have gaps between its marks, so its centre is a mean and needn't be a level. Weight in a distant band can pull a mark far out, and the centre too.", "Densities of states are of both spins, and are converged to about 5%, except beside narrow peaks and in dips. Those at the Fermi level are averaged over about 0.1 eV, so beside a steep edge they take in its tail.", "The rest of the states lies in shells that aren't named, such as most elements' outer s, or in no orbital, as between the atoms. Most metals' empty p shells aren't projected on, so their neighbours' counts and shares take in part of that weight.", "These states are calculated without spin–orbit coupling, which would split Hf 5d."], "structure": {"cell": {"a": 4.011, "c": 8.012}, "sites": [["Hf", "1a", 0, 0, 0], ["Ti", "1b", 0, 0, 0.5], ["Al", "1c", 0.5, 0.5, 0], ["Al", "1d", 0.5, 0.5, 0.5], ["Al", "4i", 0, 0.5, 0.2567]], "relaxed_in": "r²SCAN", "starting_structure": "a calculated one from the Alexandria database"}, "values": {"filled_shells": {"Hf 5d": {"electrons_per_atom": 3.6, "centre_eV": -2.97, "lower_mark_eV": -6.2, "upper_mark_eV": -0.7}, "Ti 3d": {"electrons_per_atom": 3.2, "centre_eV": -2.12, "lower_mark_eV": -4.9, "upper_mark_eV": -0.3}, "Al 3p": {"electrons_per_atom": 2.2, "centre_eV": -4.28, "lower_mark_eV": -8.4, "upper_mark_eV": -1.4}}, "states_at_the_fermi_level_per_eV_per_atom": 0.47, "mean_states_per_eV_per_atom_in_ranges_from_the_fermi_level": {"−1.5 to 0 eV": 0.31, "−0.3 to 0 eV": 0.42, "0 to 0.3 eV": 0.61, "0 to 1.5 eV": 0.69}, "shares_at_the_fermi_level_percent": {"Ti 3d": 36, "Al 3p": 28, "Hf 5d": 19, "the rest": 18}, "states_at_the_fermi_level_per_eV_per_atom_of_its_element": {"Hf 5d": 0.71, "Ti 3d": 1.33, "Al 3p": 0.17}}, "ground_state": {"method": "r²SCAN", "program": "our DFT code", "energy_above_hull_meV_per_atom": 34, "magnetic_order": "none"}, "notes_on_the_results": {"notes": ["Within 1.5 eV of the Fermi level the density of states, per eV and atom and averaged over about 0.1 eV, is highest (0.93) at +1.05 eV. Within 1.5 eV of the Fermi level it is lowest (0.22) at −0.45 eV."]}, "run_times": {"this_property": ["Our DFT code, r²SCAN single point with density of states (8 atoms, 405 k-points, 2,048-point k-mesh for the density of states): 25 s on 4 vCPUs (AMD EPYC)."]}}